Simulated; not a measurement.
{"formula": "ScAu2Al2", "space_group": "P4/nmm", "property": "Mössbauer parameters", "of": {"nucleus": "197Au"}, "method": {"name": "r²SCAN", "program": "dft", "known_error": "Those of linear gold(I) were 11 to 38% too small, and those of square-planar gold(III) up to 1.9 mm/s off, most of all where the measured one is near zero."}, "notes": ["Spin–orbit coupling is left out, which can move the gradients at and beside Au. In our tests it moved some heavy elements' by next to nothing, and Bi's in Bi₂Se₃ by over half.", "The line was fitted to shifts from −1.47 to +2.45 mm/s, so one outside that range may be further off."], "caution": "Some of these results are doubtful; see the notes after them.", "structure": {"origin_choice": 2, "cell": {"a": 4.179, "c": 10.615}, "sites": [["Sc", "2c", 0.25, 0.25, 0.2498], ["Au", "2a", 0.75, 0.25, 0], ["Au", "2c", 0.25, 0.25, 0.6372], ["Al", "2b", 0.75, 0.25, 0.5], ["Al", "2c", 0.25, 0.25, 0.864]], "relaxed_in": "r²SCAN", "starting_structure": "a calculated one from the Alexandria database"}, "values": {"sites": {"Au1": {"isomer_shift_mm_per_s": null, "quadrupole_splitting_mm_per_s": -0.68, "Vzz_1e21_V_per_m2": -6.37, "asymmetry": 0, "Vzz_axis": "along c"}, "Au2": {"isomer_shift_mm_per_s": null, "quadrupole_splitting_mm_per_s": 0.48, "Vzz_1e21_V_per_m2": 4.57, "asymmetry": 0, "Vzz_axis": "along c (towards a neighbouring Al)"}}}, "ground_state": {"method": "r²SCAN", "program": "dft", "energy_above_hull_meV_per_atom": 82, "magnetic_order": "none"}, "notes_on_the_results": {"notes": ["The parameters are for atoms at rest. Velocities are for the γ ray of 77.3 keV. The splitting has the sign of eQVzz, for the ground level's tabulated quadrupole moment Q of +547 mb (Stone, IAEA, INDC(NDS)-0833, 2021). A site's number counts its element's sites in the structure's order.", "At Au1 the isomer shift comes out as +3.79 mm/s.", "At Au1, a coarser mesh of k-points changes the quadrupole splitting by 0.04 mm/s.", "At Au2 the isomer shift comes out as +5.72 mm/s.", "By Löwdin's projections in the DFT code, Au1's d orbitals hold 9.61 electrons, and dxy + dx²−y² − (dxz + dyz)/2 − dz² is +0.01, with z along the axis of Vzz; Au2's d orbitals hold 9.55 electrons, and dxy + dx²−y² − (dxz + dyz)/2 − dz² is +0.02, with z along the axis of Vzz. These counts move charge from anions to cations, so they compare only between sites with like neighbours, and to about 0.03 electron. A positive imbalance makes Vzz more positive, but uneven p orbitals, which aren't counted, often outweigh it.", "The isomer shift is against a source in Pt, from the density at the nucleus by a straight line that is fitted to the measured shifts of 12 sites. It misses those by nearly a fifth of their range, so the shift isn't given as a value."]}, "run_times": {"this_property": ["r²SCAN single point with electric field gradients (10 atoms, 2,250 k-points): 2.2 min on 4 vCPUs (Intel Xeon).", "r²SCAN single point with electric field gradients on a coarser k-mesh as a check (10 atoms, 968 k-points): 49 s on 4 vCPUs (Intel Xeon).", "r²SCAN single point (10 atoms, 486 k-points): 31 s on 4 vCPUs (Intel Xeon).", "Together these used 14 vCPU-minutes."]}}